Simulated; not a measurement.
{"material": "amorphous In₆₂Ga₂₂Zn₁₆ oxide", "family": "amorphous oxide semiconductors", "design": {"base": "In", "second": "Ga", "second_percent": 22, "third": "Zn", "third_percent": 16, "fourth": null, "fourth_percent": 0}, "nominal_atomic_percent": {"Ga": 9.09, "In": 25.62, "O": 58.68, "Zn": 6.61}, "method": "One cell of this glass, which learned potentials quenched from the melt and DFT then relaxed. One cell's values scatter about the glass's. Springs kept the hot anions from pairing. So fast a quench leaves more disorder than a real glass has, and the composition may really crystallise or unmix. VASP then calculated the cells in r²SCAN+rVV10 at one k-point, without spin. A cell counts as relaxed if no force is over 0.15 eV/Å. A learned potential proposes how the ions follow a strain or a field, and directions in which it slides are pinned. That can leave one cell's modulus a fifth too high. The moduli are Voigt's averages, an upper bound. Neighbours are counted within 1.32 times the cation's usual distance to its three nearest anions, and their means are over the cations. The mean bond length averages each kind of bond's median. The formation energy is from the elements' crystals and molecules, whose runs had their own cutoff and k-meshes, with no correction. The electrons' responses are plain r²SCAN's. ε∞ is from our DFT code, by perturbation theory on a 3×3×3 mesh, with the cells as VASP had relaxed them. The ions' part of κ is VASP's, with Born charges from a finite field at one k-point. The spectrum is VASP's, of independent electrons on a 3×3×3 mesh, with the empty bands raised by HSE06's shift. Tauc's line is fitted where α is 30,000 to 200,000 per cm, and no gap is given where it ends well below the cells' lowest transitions. The index is at 633 nm, from our DFT code's ε∞, with that spectrum's dispersion.", "check_against_measurements": {"summary": "Against measurements on dense films and bulk glasses of oxides and oxynitrides, this method's mean error, and its root-mean-square error in a change, were: density 1% low and 5% (45 cases); Young's modulus 18% low and 21% (29 cases); index 1% high and 3% (34 cases); dielectric constant κ 3% low and 37% (76 cases); Tauc gap 13% low and 23% (31 cases, and 1 with no value). Over amorphous materials of all sorts, they were 1% high and 2% for 50 bond lengths, and 1% high and 13% for 53 coordination numbers. No formation energy or thermal conductivity was compared. Those cases had ε∞ from VASP's finite field at one k-point, so the index and κ with our DFT code's ε∞ haven't been compared with measurements.", "properties": {"density": {"bar": "met", "least_change_taken_as_resolved": "12%"}, "Young's modulus": {"bar": "missed, with an error in a change of 21% (23% among films), against a bar of 11% and 64% for predicting no change", "least_change_taken_as_resolved": "26%"}, "refractive index": {"bar": "missed, with an error in a change of 4.1% among films, against a bar of 3.5% and 19% for predicting no change", "least_change_taken_as_resolved": "7%"}, "dielectric constant κ": {"bar": "missed, with an error in a change of 37% (45% among films), against a bar of 15% and 90% for predicting no change", "least_change_taken_as_resolved": "57%"}, "mean bond length": {"bar": "missed, with an error in a change of 2.7% among films, against a bar of 2% and 22% for predicting no change", "least_change_taken_as_resolved": "4%"}, "mean coordination number": {"bar": "missed, with an error in a change of 13% (15% among films), against a bar of 10% and 69% for predicting no change", "least_change_taken_as_resolved": "17%"}}}, "atoms_in_the_cell": {"Ga": 9, "In": 25, "O": 57, "Zn": 6}, "density_g_per_cm3": 6.252, "youngs_modulus_gpa": 99.949, "mean_coordination": 5.075, "mean_bond_length_angstrom": 2.08, "formation_energy_ev_per_atom": -1.79, "static_dielectric_constant": 13.755, "refractive_index": 2.118, "bulk_modulus_gpa": 98.921, "shear_modulus_gpa": 37.53, "electronic_dielectric_constant": 4.229, "hse06_gap_between_levels_at_gamma_ev": 2.354, "failures": [], "structure_from_the_learned_potential": {"cubic_cell_side_angstrom": 10.855, "positions_angstrom": {"Ga": [[5.146, 7.65, 1.001], [2.34, 0.118, 5.317], [10.276, 0.859, 1.502], [8.075, 7.314, 10.454], [6.574, 8.671, 3.841], [9.927, 4.452, 5.462], [10.615, 1.273, 4.815], [8.108, 0.669, 3.268], [9.975, 1.655, 9.146]], "In": [[1.874, 7.479, 0.071], [5.217, 1.101, 3.576], [2.467, 2.254, 0.824], [2.416, 10.049, 2.104], [8.18, 4.566, 8.341], [7.611, 10.484, 0.384], [5.227, 4.918, 10.178], [7.655, 6.167, 2.762], [2.315, 3.51, 5.034], [4.594, 6.422, 4.623], [7.449, 6.879, 6.205], [4.873, 9.955, 6.519], [0.032, 4.722, 10.341], [10.022, 8.372, 2.366], [2.622, 1.793, 8.446], [9.925, 9.025, 5.571], [0.086, 4.538, 2.704], [8.014, 1.447, 6.205], [5.167, 4.251, 6.963], [6.402, 1.826, 8.584], [3.508, 7.398, 7.998], [7.982, 3.131, 0.878], [1.1, 9.86, 8.009], [4.387, 9.914, 10.074], [3.089, 5.106, 1.817]], "O": [[2.403, 8.678, 9.248], [6.945, 3.586, 9.923], [1.186, 0.748, 1.427], [6.575, 10.384, 3.42], [2.569, 9.574, 4.098], [6.516, 5.75, 7.71], [8.374, 8.552, 6.868], [3.859, 6.334, 0.332], [9.776, 1.724, 3.078], [0.087, 7.938, 4.137], [0.718, 4.788, 4.711], [7.096, 3.164, 7.051], [8.974, 0.063, 4.895], [8.358, 9.05, 9.862], [8.238, 7.894, 4.007], [0.823, 8.83, 1.255], [8.837, 7.083, 1.306], [2.018, 3.516, 2.566], [8.598, 0.891, 8.214], [2.863, 10.732, 7.194], [4.569, 2.742, 8.28], [7.05, 1.408, 1.695], [1.581, 1.639, 4.526], [4.327, 3.535, 0.709], [3.028, 6.508, 3.314], [6.42, 6.558, 10.813], [5.981, 9.21, 0.529], [9.855, 3.47, 8.952], [6.063, 0.611, 10.153], [9.895, 3.841, 1.073], [1.06, 5.766, 1.157], [3.983, 5.424, 8.47], [6.856, 4.358, 2.14], [1.747, 3.361, 10.029], [4.2, 0.659, 5.25], [4.241, 4.272, 5.105], [2.026, 3.304, 7.105], [3.137, 7.168, 6.015], [6.998, 1.99, 4.347], [9.779, 2.631, 5.809], [3.363, 0.88, 10.203], [5.693, 8.26, 5.426], [9.053, 4.764, 3.82], [3.515, 8.786, 0.879], [4.987, 8.863, 8.322], [0.702, 0.802, 8.892], [6.579, 5.595, 4.772], [0.286, 8.226, 7.149], [6.508, 0.177, 7.14], [9.159, 6.143, 9.483], [9.245, 1.298, 0.025], [0.472, 10.659, 5.89], [5.765, 7.351, 2.754], [1.132, 6.131, 9.154], [9.08, 10.267, 1.992], [9.287, 5.61, 6.727], [3.922, 0.951, 2.013]], "Zn": [[7.817, 9.833, 8.165], [2.187, 4.619, 8.471], [10.395, 6.786, 8.064], [5.18, 1.728, 0.629], [1.936, 7.693, 4.53], [7.152, 3.84, 4.02]]}}, "structure_relaxed_by_dft": {"cubic_cell_side_angstrom": 10.845, "positions_angstrom": {"Ga": [[5.148, 7.631, 1.002], [2.337, 0.112, 5.312], [10.263, 0.864, 1.502], [8.072, 7.307, 10.447], [6.567, 8.666, 3.847], [9.916, 4.463, 5.459], [10.599, 1.276, 4.813], [8.091, 0.667, 3.268], [9.97, 1.664, 9.145]], "In": [[1.883, 7.48, 0.078], [5.209, 1.122, 3.559], [2.462, 2.255, 0.819], [2.419, 10.048, 2.108], [8.176, 4.562, 8.333], [7.611, 10.477, 0.387], [5.215, 4.917, 10.135], [7.649, 6.154, 2.767], [2.316, 3.508, 4.996], [4.599, 6.405, 4.609], [7.43, 6.883, 6.227], [4.866, 9.941, 6.517], [0.028, 4.74, 10.329], [10.023, 8.358, 2.367], [2.625, 1.801, 8.435], [9.915, 9.005, 5.564], [0.08, 4.543, 2.697], [8.002, 1.443, 6.201], [5.161, 4.255, 6.94], [6.393, 1.828, 8.58], [3.458, 7.391, 7.993], [7.957, 3.143, 0.895], [1.091, 9.857, 8.001], [4.387, 9.899, 10.06], [3.092, 5.094, 1.798]], "O": [[2.39, 8.691, 9.257], [6.941, 3.579, 9.916], [1.185, 0.746, 1.412], [6.544, 10.374, 3.392], [2.553, 9.546, 4.098], [6.505, 5.749, 7.745], [8.401, 8.527, 6.903], [3.85, 6.335, 0.308], [9.761, 1.742, 3.075], [0.082, 7.907, 4.138], [0.722, 4.801, 4.704], [7.086, 3.167, 7.041], [8.958, 0.053, 4.893], [8.384, 9.045, 9.861], [8.237, 7.886, 4.025], [0.825, 8.832, 1.254], [8.828, 7.077, 1.314], [2.004, 3.511, 2.562], [8.594, 0.894, 8.206], [2.863, 10.72, 7.194], [4.567, 2.752, 8.279], [7.032, 1.414, 1.7], [1.579, 1.632, 4.51], [4.317, 3.54, 0.691], [3.03, 6.482, 3.302], [6.43, 6.517, 10.827], [6.004, 9.18, 0.51], [9.856, 3.479, 8.938], [6.07, 0.591, 10.133], [9.87, 3.855, 1.068], [1.056, 5.775, 1.157], [3.968, 5.418, 8.44], [6.826, 4.348, 2.169], [1.731, 3.362, 10.016], [4.205, 0.652, 5.234], [4.248, 4.247, 5.074], [2.033, 3.293, 7.07], [3.148, 7.142, 5.997], [6.986, 1.98, 4.356], [9.763, 2.636, 5.807], [3.378, 0.89, 10.188], [5.699, 8.244, 5.443], [9.043, 4.773, 3.81], [3.527, 8.789, 0.893], [4.971, 8.834, 8.313], [0.713, 0.812, 8.885], [6.575, 5.576, 4.813], [0.335, 8.206, 7.112], [6.496, 0.175, 7.136], [9.166, 6.135, 9.479], [9.222, 1.3, 0.026], [0.464, 10.65, 5.894], [5.758, 7.329, 2.767], [1.143, 6.139, 9.137], [9.076, 10.256, 2.0], [9.267, 5.622, 6.726], [3.911, 0.952, 2.005]], "Zn": [[7.813, 9.829, 8.166], [2.17, 4.612, 8.44], [10.384, 6.8, 8.045], [5.164, 1.722, 0.6], [1.927, 7.65, 4.525], [7.144, 3.833, 4.052]]}}, "run_times": ["r²SCAN response to a field in our DFT code, 4 runs (97 to 99 atoms): 26 to 32 s each on one H100."]}